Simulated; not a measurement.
{"formula": "In2HfF6", "space_group": "P-3m1", "property": "band gap", "method": {"name": "HSE06, without phonons or spin–orbit coupling, but for the values that name the coupling", "program": "dft", "known_error": "In our tests on 31 oxides and halides of Zn, Cd, Ga, In, Ge, Sn or Sb, HSE06's gap was nearly always narrower than the measured one, by 0.55 eV on average."}, "notes": ["HSE06's band edges were sought on its k-mesh, at points where the ground state's bands lie at or near their edges, and where its own levels pointed to a narrower gap. So a place that symmetry doesn't fix is usually taken from those bands, and is only rough.", "The change that spin–orbit coupling makes to the gap is from HSE06 made self-consistent with it.", "Coordinates of k are in the reciprocal axes of the conventional cell."], "caution": "The crystal's structure or ground state is in some doubt; see the notes after the results.", "structure": {"cell": {"a": 6.083, "c": 4.861}, "sites": [["In", "2d", "1/3", "2/3", 0.5746], ["Hf", "1a", 0, 0, 0], ["F", "6i", 0.1567, 0.8433, 0.234]], "relaxed_in": "r²SCAN+rVV10", "starting_structure": "a calculated one from the Alexandria database"}, "values": {"band_gap_eV": 3.9, "gap_type": "indirect", "valence_top_at": "Γ", "conduction_bottom_at": "K", "least_direct_gap_eV": 4.5, "least_direct_gap_at": "near k = (0.31, 0.31, 0)", "band_gap_with_spin_orbit_eV": 3.88, "least_direct_gap_with_spin_orbit_eV": 4.49}, "ground_state": {"method": "r²SCAN+rVV10", "program": "dft", "energy_above_hull_meV_per_atom": 69, "band_gap_eV": 3.4, "band_gap_with_spin_orbit_eV": 3.38, "magnetic_order": "none"}, "notes_on_the_results": {"notes": ["The remaining notes are on the crystal's structure and ground state.", "Started from a learned potential's guess instead, DFT relaxes the crystal into another form, with space group P-3m1 and 20.07 Å³ per atom, which is 3 meV per atom lower.", "Another structure of this formula, one from Alexandria in space group C2/m, lies 6 meV per atom below the crystal."]}, "run_times": {"this_property": ["HSE06 single point with band energies, 2 runs (9 atoms, 36 k-points): 9 s (bands at 1 k-point) and 16 s (bands at 4 k-points) on 16 vCPUs (AMD EPYC).", "HSE06+SOC single point with band energies (9 atoms, 36 k-points, bands at 1 k-point): 51 s on 16 vCPUs (AMD EPYC).", "Together these used 20 vCPU-minutes."]}}